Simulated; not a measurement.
{"formula": "K3LaPr2Te6", "space_group": "C2/m", "property": "band gap", "method": {"name": "HSE06, without phonons or spin–orbit coupling, but for the values that name the coupling", "program": "our DFT code", "known_error": "In our tests on six semiconductors with 4f electrons in the core, HSE06's gap was narrower than the measured one, mostly an edge of absorption, by 0.35 eV on average and by up to 0.6."}, "notes": ["HSE06's band edges were sought on its k-mesh, at points where the ground state's bands lie at or near their edges, and where its own levels pointed to a narrower gap. So a place that symmetry doesn't fix is usually taken from those bands, and is only rough.", "Real 4f levels can lie within the gap, and absorb light below it.", "Coordinates of k are in the reciprocal axes of the conventional cell.", "The remaining notes are on the crystal's structure and ground state.", "Pr is calculated as trivalent, with its 4f electrons held in the core, so their moment and levels are left out. Its PAW file is pslibrary's, regenerated with an added f projector that was set by agreement with VASP.", "The ground state's values with spin–orbit coupling are our DFT code's without it, plus the changes that VASP finds in r²SCAN, since our DFT code can't add it with our PAW files that hold 4f electrons in the core."], "caution": "The crystal's structure or ground state is in some doubt; see the notes after the results.", "structure": {"cell": {"a": 8.033, "b": 13.915, "c": 8.533, "beta": 108.29}, "sites": [["K", "2a", 0, 0, 0], ["K", "4g", 0, 0.3338, 0], ["La", "2d", 0, 0.5, 0.5], ["Pr", "4h", 0, 0.1668, 0.5], ["Te", "4i", 0.2378, 0, 0.7202], ["Te", "8j", 0.2412, 0.3322, 0.7204]], "relaxed_in": "r²SCAN+rVV10", "starting_structure": "a calculated one from the Alexandria database"}, "values": {"band_gap_eV": 1.99, "gap_type": "indirect", "valence_top_at": "Γ", "conduction_bottom_at": "zone-boundary point k = (0, 1, 0)", "least_direct_gap_eV": 2.46, "least_direct_gap_at": "near k = (0, 0.87, 0)", "band_gap_with_spin_orbit_eV": 1.72, "least_direct_gap_with_spin_orbit_eV": 2.34}, "ground_state": {"method": "r²SCAN+rVV10", "program": "our DFT code", "energy_above_hull_meV_per_atom": 0, "band_gap_eV": 1.65, "band_gap_with_spin_orbit_eV": 1.37, "magnetic_order_without_4f_moments": "none"}, "notes_on_the_results": {"notes": ["The gap with spin–orbit coupling is HSE06's, less the 0.27 eV that the coupling takes from the gap in VASP's r²SCAN on this structure. That is only an estimate, and may be too wide, since VASP's band edges weren't searched for. The least direct gap with it is estimated in the same way. The coupling can't be added in our DFT code, since our PAW files with 4f electrons in the core are only scalar-relativistic.", "The remaining notes are on the crystal's structure and ground state.", "The ground state's band edges weren't searched for again with spin–orbit coupling, so its gap with that may be too wide."]}, "run_times": {"this_property": ["Our DFT code, HSE06 single point with band energies (12 atoms, 3×3×3 k-mesh, bands at 7 k-points): 6.2 min on 16 vCPUs (Intel Xeon)."]}}